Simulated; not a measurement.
{"film": "amorphous Al₂SiO₅", "guest": "Pd", "charge": "0", "method": "Plane-wave PAW DFT in our DFT code, at Γ, in fixed periodic cells with one added atom of the guest. Many starts were proposed by a learned potential, and r²SCAN found every structure here, with a cutoff of 330 eV, coarse grids and a held total spin. Energies are single points at those structures, with a free spin and the program's search for lower electronic states, in r²SCAN, r²SCAN+rVV10 and PBEsol at 570 eV, and in HSE06 and DD-PBE0 at 510 eV. (The cutoffs are smooth, and the program's warnings quote their upper ends, 10% higher.) Another method may prefer another site, spin or path than r²SCAN's. DD-PBE0 is PBE0 with 1/ε∞ of exact exchange, here 0.39. A full shell with a wide gap was tested for a magnetic state only in r²SCAN. There is no spin–orbit coupling, and no thermal or zero-point term. A cell's highest filled and lowest empty Kohn–Sham levels are given where they lie at the guest, shifted for its images, which can put them outside the gap.", "cells": "The film is modelled by 6 periodic cells, with no surface, which were chosen from 8 for a low energy, a wide gap and few dangling bonds. First the learned potential PET-MAD-S 1.6 quenched them from the melt at a median rate of about 70 K/ps, with springs to keep hot anions from pairing. r²SCAN, in an earlier build of our DFT code, then aged each by keeping whichever of over 100 local disturbances lowered it, and r²SCAN+rVV10 relaxed it to zero stress. This record uses 2 of them.", "check_against_measurements": "This film and charge haven't been checked. In the method's main check, which it missed, singly charged ions' barriers in SiO₂ and As₂Se₃ were about a quarter too low. Six looser comparisons were from 56% too low to 31% too high, and four disputed or doubtful measurements were missed by factors of 2 to 9.", "known_errors": "Cells' barriers scatter by a median 21% of their mean. A missed chain leaves a barrier too high, and a missed site too low. Searched twice as hard from another seed, 11 barriers under 2.8 eV moved by a mean of 7% (37% at worst). Higher ones are usually too high: 11 moved by a mean of 12% (39% at worst), mostly downwards. The RPA, at r²SCAN's structures, differed from 113 full shells' barriers by a mean of 4%, and VASP's r²SCAN from 14 barriers by 1%. In cells four times as large, 9 barriers at charge +1 moved by a mean of 1.4%, and 3 other saddles weren't found again. Real films have rarer and deeper traps, and other defects, than a few small cells do.", "film_alone": {"atoms_in_a_cell": {"Al": 28, "O": 70, "Si": 14}, "density_g_per_cm3": 2.85, "r²SCAN_permittivity_at_Γ_as_a_median_of_three_cells": {"static": 6.53, "optical": 2.55}, "gap_at_Γ_eV": {"r²SCAN": 4.64, "r²SCAN+rVV10": 4.55, "PBEsol": 3.92, "HSE06": 5.75, "DD-PBE0": 7.94}}, "definitions": "A cell's barrier is the highest top on the lowest chain of hops found that takes the guest from its lowest site to a site at least 10 Å away, and counts from the lowest site. The search, in r²SCAN, pulled the guest from the low sites in many directions, ran elastic bands between some of them, converged the saddles that mattered, and relaxed to both sides of each. The other methods were run only at the first site and r²SCAN's one or two highest tops, so they can miss their own highest. It's that atom's own barrier, with no field and no other defect. The charge is the whole cell's, and the barrier has no correction for its images. The film's strain energy is that of its atoms as they stand, with the guest taken away, over the untouched film. Its lasting change compares the last site with the first, each emptied and relaxed. Two of the film's atoms count as bonded up to 0.33 Å over their covalent radii's sum, unless both are Si, Ge, B or P and they share two or more N, O or C neighbours. A bond is listed as broken or made only if their distance also changes by over 0.5 Å, and a metal's contacts with metals, Si or Ge aren't listed.", "this_charge's_mean_energy_over_the_stablest_at_mid-gap_eV": {"r²SCAN": 0.0, "HSE06": 0.2}, "mean_barrier_eV": {"r²SCAN": 1.71, "r²SCAN+rVV10": 1.73, "PBEsol": 1.63, "HSE06": 1.65, "DD-PBE0": 1.58}, "methods_spread_percent_of_r²SCAN's": 9, "methods_agree_on_the_cells'_order": true, "rates": {"about": "log₁₀ of the rate a second of such a move, from each method's mean barrier, with an assumed prefactor of 10¹³ a second, no field, and the film and the charge unchanged. An error of 0.2 eV is 1.5 powers of ten at 400 °C.", "100 °C": {"r²SCAN": -10.1, "r²SCAN+rVV10": -10.4, "PBEsol": -9.0, "HSE06": -9.3, "DD-PBE0": -8.3, "r²SCAN's_slowest_and_fastest_cells": [-11.8, -8.5]}, "400 °C": {"r²SCAN": 0.2, "r²SCAN+rVV10": 0.0, "PBEsol": 0.8, "HSE06": 0.6, "DD-PBE0": 1.2, "r²SCAN's_slowest_and_fastest_cells": [-0.7, 1.1]}}, "by_cell": {"cell 1": {"search": "227 pulls and 17 bands met 75 sites and 16 converged saddles, in 6,815 force calls, of which the last 3,874 gained little or nothing.", "barrier_eV": {"r²SCAN": 1.83, "r²SCAN+rVV10": 1.86, "PBEsol": 1.75, "HSE06": 1.78, "DD-PBE0": 1.74}, "r²SCAN": {"lowest_site": {"film's_bonds_changed": "none", "neighbours_Å": "O 2.03, O 2.08, Al 2.69", "guest's_Bader_charge_e": -0.06, "cell's_moment_μB": 0, "highest_filled_level": {"over_the_film's_valence_edge_eV": 1.79, "share_on_the_guest": 0.78}, "film's_strain_energy_eV": 0.81, "atoms_within_3.6_Å_of_the_guest_xyz": "O 0.24 -0.60 -1.92; O 0.14 0.33 2.05; Al 1.34 -1.82 -1.33; Al -2.57 -0.27 0.77; O -2.20 1.39 1.11; O -1.86 -1.38 2.05; Si -0.75 -0.64 3.04; O 2.22 1.77 1.52; Si 1.13 1.52 2.66; O 2.37 2.02 -1.04; Si -0.58 -0.30 -3.27; O 2.37 -2.44 0.07; O -3.19 -0.94 -0.75; O -1.88 0.56 -2.87; O 0.38 -3.31 -1.14; O 0.13 -3.13 1.70"}, "highest_top": {"distance_from_the_lowest_site_Å": 2.9, "film's_bonds_changed_since_then": {"broken": {"Al–O": 1}}, "neighbours_Å": "O 2.07, Si 2.32, O 2.40, Si 2.41, O 2.54, O 2.61", "guest's_Bader_charge_e": 0.0, "cell's_moment_μB": 0, "highest_filled_level": {"over_the_film's_valence_edge_eV": 2.03, "share_on_the_guest": 0.77}, "film's_strain_energy_eV": 1.32, "atoms_within_3.6_Å_of_the_guest_xyz": "O -1.01 1.04 -1.48; Si 0.55 1.83 -1.31; O 0.39 -0.13 2.37; Si 1.28 -1.23 1.64; O -2.13 -1.37 0.07; O 2.43 -0.74 0.61; O 0.43 -2.48 0.91; O 2.07 1.60 -0.67; O -2.21 0.95 1.66; Si 2.87 0.17 -0.67; Si -3.00 -0.27 0.88; O 2.51 -0.69 -1.97; Al -0.84 0.84 3.10; O 0.03 3.33 -0.82"}, "hops": [{"top_eV": 1.83, "neighbours_at_the_top_Å": "O 2.07, Si 2.32, O 2.40, Si 2.41, O 2.54, O 2.61", "next_site_eV": 1.47, "neighbours_there_Å": "O 2.03, O 2.15, O 2.60, O 2.64", "guest_moves_Å": 3.4, "film's_largest_move_Å": 0.5, "lesser_sites_passed": 2}, {"top_eV": 1.63, "neighbours_at_the_top_Å": "O 2.13, O 2.35, Si 2.38, O 2.38", "next_site_eV": 0.7, "neighbours_there_Å": "O 2.10, O 2.14, Al 2.41, Al 2.91", "guest_moves_Å": 2.5, "film's_largest_move_Å": 0.5}, {"top_eV": 1.15, "neighbours_at_the_top_Å": "O 2.54, O 2.56, Al 2.59, O 2.61, O 2.61, O 2.62", "next_site_eV": 0.4, "neighbours_there_Å": "O 2.27, Al 2.34, O 2.35, O 2.48", "guest_moves_Å": 2.7, "film's_largest_move_Å": 0.5}, {"top_eV": 1.13, "neighbours_at_the_top_Å": "O 2.23, O 2.27, Al 2.48, O 2.57, O 2.57", "next_site_eV": 0.9, "neighbours_there_Å": "O 2.07, O 2.10, O 2.58, Al 2.85", "guest_moves_Å": 2.4, "film's_largest_move_Å": 0.3}, {"top_eV": 1.15, "neighbours_at_the_top_Å": "O 2.11, O 2.30, O 2.43, Al 2.78", "next_site_eV": 0.96, "neighbours_there_Å": "O 2.09, O 2.12, Al 2.85", "guest_moves_Å": 1.3, "film's_largest_move_Å": 0.5}, {"top_eV": 1.14, "neighbours_at_the_top_Å": "O 2.09, O 2.31, O 2.34, Al 2.40", "next_site_eV": 0.89, "neighbours_there_Å": "O 2.06, O 2.10, Al 2.46", "guest_moves_Å": 1.6, "film's_largest_move_Å": 0.3}], "film's_bonds_changed_at_the_end": {"broken": {"Al–O": 1}}, "lasting_change_in_the_film_eV": 0.0}}, "cell 2": {"search": "247 pulls and 9 bands met 71 sites and 18 converged saddles, in 6,600 force calls, of which the last 4,004 gained little or nothing.", "barrier_eV": {"r²SCAN": 1.59, "r²SCAN+rVV10": 1.59, "PBEsol": 1.51, "HSE06": 1.52, "DD-PBE0": 1.42}, "r²SCAN": {"lowest_site": {"film's_bonds_changed": "none", "neighbours_Å": "O 2.08, O 2.18, Al 2.65", "guest's_Bader_charge_e": -0.14, "cell's_moment_μB": 0, "highest_filled_level": {"over_the_film's_valence_edge_eV": 1.7, "share_on_the_guest": 0.79}, "film's_strain_energy_eV": 0.54, "atoms_within_3.6_Å_of_the_guest_xyz": "O -1.59 -1.20 -0.59; O 1.26 1.15 1.35; Al -0.31 1.86 1.80; Al 1.05 -2.12 1.21; Al -2.70 0.03 -0.04; O 2.55 -1.07 0.74; O 0.26 -3.00 -0.09; Si 2.60 0.30 1.69; O -0.17 -2.03 2.38; O -1.66 0.95 2.58; Al -0.20 3.04 -1.15; O 1.47 2.78 -0.88; O -0.75 3.15 0.59; O -2.83 1.75 0.07; O 1.01 -2.09 -2.51; Al -1.82 -2.94 -0.54; O -0.01 0.12 -3.59; O 2.48 -0.07 -2.60"}, "highest_top": {"distance_from_the_lowest_site_Å": 5.9, "film's_bonds_changed_since_then": {"broken": {"Al–O": 4, "Si–O": 1}, "made": {"Al–O": 2, "Si–O": 1}}, "neighbours_Å": "O 2.18, O 2.26, O 2.41, Al 2.51, O 2.60", "guest's_Bader_charge_e": -0.14, "cell's_moment_μB": 0, "highest_filled_level": {"over_the_film's_valence_edge_eV": 2.2, "share_on_the_guest": 0.76}, "film's_strain_energy_eV": 0.87, "atoms_within_3.6_Å_of_the_guest_xyz": "O 0.33 -2.12 0.36; O -0.40 1.27 -1.82; O -1.58 1.74 0.55; Al -1.40 -2.06 0.34; Al 1.93 -1.53 0.65; O 2.09 0.06 1.54; Si -1.71 1.78 -1.10; Al -2.30 0.54 1.72; O -1.83 -1.31 1.94; Al 0.93 0.75 2.82; O -2.39 -1.63 -1.16; O 1.64 0.00 -2.76; O 2.89 -1.42 -0.81; Al 0.03 0.41 -3.29; O -0.96 0.70 3.15"}, "hops": [{"top_eV": 1.42, "neighbours_at_the_top_Å": "O 2.25, O 2.40, Al 2.49, O 2.56, O 2.59, Al 2.65", "next_site_eV": 0.94, "neighbours_there_Å": "O 2.08, O 2.11, Si 2.20", "guest_moves_Å": 5.9, "film's_largest_move_Å": 0.8, "lesser_sites_passed": 4}, {"top_eV": 1.24, "neighbours_at_the_top_Å": "O 2.05, O 2.13, Si 2.35", "next_site_eV": 0.94, "neighbours_there_Å": "O 2.10, O 2.12", "guest_moves_Å": 0.1, "film's_largest_move_Å": 1.1}, {"top_eV": 1.37, "neighbours_at_the_top_Å": "O 2.29, O 2.47, O 2.49", "next_site_eV": 0.84, "neighbours_there_Å": "O 2.19, O 2.21, Al 2.93", "guest_moves_Å": 2.4, "film's_largest_move_Å": 0.3, "lesser_sites_passed": 1}, {"top_eV": 1.59, "neighbours_at_the_top_Å": "O 2.18, O 2.26, O 2.41, Al 2.51, O 2.60", "next_site_eV": 1.04, "neighbours_there_Å": "O 2.07, O 2.07, Al 2.46", "guest_moves_Å": 2.9, "film's_largest_move_Å": 0.4, "lesser_sites_passed": 2}, {"top_eV": 1.57, "neighbours_at_the_top_Å": "O 2.30, O 2.41, O 2.47, Al 2.50, Al 2.52, O 2.64", "next_site_eV": 0.88, "neighbours_there_Å": "O 2.18, O 2.44, Al 2.55", "guest_moves_Å": 2.7, "film's_largest_move_Å": 0.5}, {"top_eV": 1.09, "neighbours_at_the_top_Å": "O 2.48, O 2.49, O 2.56, Al 2.62", "next_site_eV": 1.03, "neighbours_there_Å": "O 2.19, O 2.25, Al 2.40, O 2.62", "guest_moves_Å": 1.6, "film's_largest_move_Å": 0.7}], "film's_bonds_changed_at_the_end": {"broken": {"Al–O": 4, "Si–O": 1}, "made": {"Al–O": 1, "Si–O": 1}}, "lasting_change_in_the_film_eV": 0.0}}}, "run_times": ["further relaxations at one charge, in r²SCAN at the searches' cutoff, in our DFT code, 2 runs (113 atoms): 61 to 89 s each on one H100.", "a stretch of the search for hops, in r²SCAN at the searches' cutoff, in our DFT code, 2 runs (113 atoms): 779 to 819 s each on one H100.", "bands that could complete a lower chain, in r²SCAN at the searches' cutoff, in our DFT code, 2 runs (113 atoms): 35 to 57 s each on one H100.", "single points in r²SCAN, with the search for lower states, in our DFT code, 6 runs (112 to 113 atoms): 111 to 685 s each on 8 vCPUs (AMD EPYC 9755).", "single points in r²SCAN, then r²SCAN+rVV10, then PBEsol, with the search for lower states, in our DFT code, 5 runs (113 atoms): 188 to 415 s each on 8 vCPUs (AMD EPYC 9755).", "single points in HSE06, then DD-PBE0, with the search for lower states, in our DFT code, 5 runs (113 atoms): 27 to 38 s each on one H100.", "relaxations of the film with the guest taken out, in r²SCAN at the searches' cutoff, in our DFT code, 2 runs (112 atoms): 201 to 220 s each on 4 vCPUs (AMD EPYC 9755)."]}